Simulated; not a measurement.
{"formula": "LaNbO4", "space_group": "I4_1/a", "property": "the electronic and static permittivities, Born charges and optical vibrations at Γ", "method": {"name": "the dielectric response, starting from the crystal as relaxed in RPBE", "program": "our DFT code", "run_in": "RPBE", "as_run": ["Our DFT code calculated the response to a field and the vibrations at Γ by perturbation theory in RPBE, for the relaxed crystal."], "by_quantity": ["birefringence: RPBE, of the electrons alone, at long wavelengths; in size", "refractive index: RPBE, of the electrons alone, at long wavelengths"], "in_general": "Perturbation theory gives the electronic permittivity and, except in most magnets, the Born charges. Where it can't take the ground state's functional, another stands in. Harmonic vibrations give the ions' part. Against measurements, r²SCAN's electronic permittivity was typically 5% off (HSE06's 2%), at worst 31% high or 66% low, and the top frequency 3%. Across 120 crystals, r²SCAN's static permittivity was typically 4% off below 20, and 21% above. Our DFT code gives the electrons' response and force constants. A repeat uses VASP. Our own scripts take slopes where runs give only forces or Berry phases, impose symmetry and sum rules, find the modes, and apply Gonze and Lee's formulas."}, "notes": ["Our DFT code calculated the response to a field and the vibrations at Γ by perturbation theory in RPBE, for the relaxed crystal."], "values": {"electronic_permittivity": 4.51, "static_permittivity": 19.1, "refractive_index": 2.124, "birefringence": 0.059, "lowest_optical_vibration_at_Γ_in_cm⁻¹": 97, "highest_vibration_at_Γ_without_the_longitudinal_shift_in_cm⁻¹": 775, "highest_vibration_at_Γ_with_the_longitudinal_shift_in_cm⁻¹": 782}, "structure": {"origin_choice": 2, "cell": {"a": 5.478, "c": 11.923}, "sites": [["La", "4a", 0, 0.25, 0.125], ["Nb", "4b", 0, 0.25, 0.625], ["O", "16f", 0.1539, 0.0026, 0.7084]], "relaxed_in": "RPBE", "starting_structure": "a measured one from the Crystallography Open Database"}, "notes_on_the_results": {"notes": ["Electronic permittivity ε∞, with the ions held: 4.59 in the plane of a and b and 4.34 along c, with a mean of 4.51. Well below the gap and above the vibrations, the mean gives a refractive index of 2.124, and the birefringence is 0.059, with the lower index for a field along c.", "Born charges in e, as means over directions: La +4.69, Nb +4.88, O −2.39 (principal values −4.06, −1.87 and −1.25).", "Static permittivity, with the ions free and the cell held: 20.5 in the plane of a and b and 16.4 along c, with a mean of 19.1. Of the 14.6 that the ions add to the mean, 5.46 comes from the vibration at 135 cm⁻¹ (kinetic energy 69% O and 24% La), 2.50 from that at 157 cm⁻¹ (46% O, 29% La and 25% Nb) and 1.85 from that at 126 cm⁻¹ (49% La, 39% Nb and 12% O). The polar vibrations' mean frequency, weighted by what each adds and taken over inverse squares, is 161 cm⁻¹.", "Optical vibrations at Γ, without the longitudinal shift, run from 97 to 775 cm⁻¹, and number 33. The lowest one's kinetic energy is 68% Nb and 24% O, and the highest one's 100% O. With the field that a long polar wave brings, the highest frequency in any direction is 782 cm⁻¹, and that vibration's kinetic energy is 79% O and 20% Nb."]}, "run_times": {"this_calculation": ["Our DFT code, RPBE DFPT Γ-point phonons, permittivity and Born charges with their ground state (12 atoms, 60 k-points, 60-point k-mesh for the density and further k-points of its own for the field's response): 22 s on 16 vCPUs (AMD EPYC)."]}}